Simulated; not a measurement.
{"formula": "V3O2F6", "space_group": "P-1", "property": "refractive index and optical absorption", "method": {"name": "r²SCAN+U by independent particles, moved to HSE06's gap, without excitons, local fields, phonons or spin–orbit coupling", "program": "dft", "known_error": "We have no test on magnets, and in our tests on 54 other crystals with direct gaps over 1.2 eV, it missed the refractive index measured below the gap by 3% on average."}, "notes": ["HSE06 can hold up moments and open a false gap in a compound that is really a metal, as many with one d electron or a mixed valence are.", "The onsets share the error of HSE06's gap. In our tests on seven magnetic oxides of Ti or V, HSE06's gap was 0.9 to 2.2 eV wider than the measured one.", "The remaining notes are on the crystal's structure and ground state.", "In our tests on five chlorides and bromides, the gap in r²SCAN with a U was up to 1.5 eV too narrow. We have tested no fluoride, whose gap may be several eV too narrow.", "r²SCAN+U can choose the wrong magnetic order, or give one to a crystal that really has none."], "caution": "Some of these results are doubtful; see the notes after them.", "structure": {"cell": {"a": 5.065, "b": 7.076, "c": 7.453, "alpha": 101.43, "beta": 91.79, "gamma": 90.63}, "sites": [["V", "2i", 0.2076, 0.3426, 0.18], ["V", "2i", 0.242, 0.3246, 0.687], ["V", "2i", 0.2751, 0.8338, 0.6761], ["O", "2i", 0.1077, 0.5753, 0.6996], ["O", "2i", 0.3529, 0.063, 0.673], ["F", "2i", 0.041, 0.093, 0.1891], ["F", "2i", 0.0881, 0.7857, 0.4402], ["F", "2i", 0.0909, 0.3232, 0.9272], ["F", "2i", 0.4049, 0.3143, 0.4325], ["F", "2i", 0.4231, 0.5706, 0.1912], ["F", "2i", 0.4807, 0.8115, 0.8922]], "relaxed_in": "r²SCAN+U (U = 1 eV on V)", "starting_structure": "a calculated one from the Alexandria database"}, "values": {"refractive_index_at_long_wavelengths": 1.99, "electronic_permittivity": 3.95, "refractive_index_at_589_nm": 2.39, "refractive_index_at_589_nm_by_polarisation": {"at 17° from c": 1.72, "at 17° from a": 1.95, "at 12° from b": 3.21}, "birefringence_at_long_wavelengths": 0.742, "birefringence_at_589_nm": 1.493, "abbe_number": null, "onset_of_direct_absorption_at_1_per_μm_eV": 2.21, "onset_above_band_gap_eV": 0.0, "onset_of_direct_absorption_at_10_per_μm_eV": 2.28, "direct_absorption_at_589_nm_per_μm": 0, "efficiency_of_an_ideal_solar_cell_0.5_μm_thick_by_direct_absorption_percent": 18.3}, "ground_state": {"method": "r²SCAN+U", "program": "dft", "energy_above_hull_meV_per_atom": 65, "magnetic_order": "antiferromagnetic"}, "notes_on_the_results": {"notes": ["Every transition is moved up by 1.38 eV, which makes the least direct gap 2.21 eV, as in HSE06. That is also its band gap.", "The transition across r²SCAN+U's least direct gap is weak: its Kane energy 2|p|²/m is 0.13 eV, as a mean over polarisations. No transition at that point up to 3.0 eV higher has a mean Kane energy of 1 eV. But absorption is strong just above that gap, so the transition across the least direct gap doesn't describe the edge.", "Some polarisation reaches 1 per μm at 2.21 eV, and at 2.48 eV all of them do, a spread of 0.27 eV. The first polarisation lies at 14° from b and the last at 29° from c, 90° apart.", "Up to 9 eV, the mean ε₂, smoothed by 0.1 eV, has 5 peaks, of which the lowest in energy and the most prominent are 5.3 at 3.0 eV, 1.0 at 4.8 eV, 2.5 at 5.6 eV and 2.5 at 7.5 eV.", "The mean index rises by 0.2141 from 656 to 486 nm, for an Abbe number of 6.5, which doesn't count, since the crystal absorbs at or near those wavelengths.", "Sunlight (AM1.5G) offers 10.4 mA/cm² above the band gap of 2.21 eV, of which a film 500 nm thick on a mirror, with no reflection at its front, absorbs 10.4. With only the radiative loss of a perfect absorber with that gap, a film's efficiency would be 18.3%. That is as uncertain as the absorption near the edge.", "The shift exceeds the gap that it corrects, so the strength of the absorption near the edge is uncertain. Where that absorption is strong, the index is uncertain too, even at long wavelengths. In a magnet one shift for all transitions is crude, and those within an ion's own shell, which colour many such crystals, are missing.", "The remaining notes are on the crystal's structure and ground state.", "Another structure of this formula, one from Alexandria in space group P-1 too but with its atoms arranged differently, lies 40 meV per atom below the crystal."]}, "run_times": {"this_property": ["HSE06 single point with band energies (44 atoms, 12 k-points, bands at 8 k-points, spin-polarised): 82 s on 32 vCPUs (AMD EPYC).", "r²SCAN+U single point with independent-particle optics (44 atoms, 80 k-points, 40-point k-mesh for the optics, 365 bands, k·p interpolation between the k-points, spin-polarised): 4.1 min on 16 vCPUs (AMD EPYC).", "r²SCAN+U single point with independent-particle optics (44 atoms, 80 k-points, 1 k-point for the optics, 115 empty bands, spin-polarised): 3.1 min on 16 vCPUs (AMD EPYC).", "Together these used 2.7 vCPU-hours."]}}